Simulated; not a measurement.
{"formula": "PbTiO3", "space_group": "P4mm", "property": "a dopant's or impurity's charge states, levels and formation energy", "of": {"defect": "Co on Ti's site"}, "series": ["Guests on Ti's site in PbTiO3 (P4mm)", "Co on Ti's site in different crystals"], "results": {"r²SCAN": {"method": {"name": "r²SCAN supercell at one k-point, searched from several starting structures in PBEsol, corrected for its size, and set against HSE06's band edges, with the energies of the states that are stable or nearly so from a larger supercell of 115 atoms", "program": "VASP 6.6.1 for the supercells and the alignment of the band edges, and our DFT code for the host's permittivities, gap in HSE06 and competing phases, with our own scripts for the search, the relaxations and the size correction", "known_error": "As it's run here, against 45 measured levels of 3d metals on a site (19 in Si or Ge), this method was 0.21 eV off on average, or 17% of the gap (101% at worst), and mostly too high, where guessing mid-gap is 24% off. Any that it didn't find in the gap (8) count as at its edge. That missed our pass mark, since it often mistook the change from one guest to another. As it's run here, 30 levels of 3d metals were 0.19 eV from measured ones on average, or 22% of their mean depth, and mostly too high. Any that it didn't find in the gap (1) count as at its edge. The tests of the method as it's run here weren't blind: the calculation, and our rules for which values count, were refined after results on those cases had been seen, though nothing was fitted to them. With earlier builds and no larger supercell, a blind test passed our mark on 28 levels of Ti to Cu, nearly all in tetrahedral semiconductors, whose depths were 0.18 eV from measured ones on average (21% of the mean depth), though both in gaps of over 3.5 eV were 0.8 eV too high. Formation energies were checked only for 8 interstitial 3d metals in Si, and were 0.43 eV (16%) from measured ones on average, and mostly too low.", "formation_energies": "They are VASP's, all raised by 0.04 eV, which is our DFT code's difference from it on single points at a charge of −1, each with its own elements. That is because VASP's PAW files here are lighter."}, "values": {"host_band_gap_in_HSE06_eV": 3.06, "stable_charges": [0, -1, -2], "transition_levels": [{"charges": "0/-1", "above_valence_band_eV": 0.37, "below_conduction_band_eV": 2.69}, {"charges": "-1/-2", "above_valence_band_eV": 1.66, "below_conduction_band_eV": 1.4}], "formation_energy_with_fermi_level_at_valence_band_top_eV": {"+1": 1.41, "0": 1.41, "-1": 1.77, "-2": 3.43}, "formation_energy_with_fermi_level_in_mid_gap_eV": 0.25, "growth_for_these_energies": {"favours_the_defect": "most", "chemical_potentials_from_elements_at_0_K_eV": {"Co": -1.77, "Ti": -8.05}, "in_equilibrium_with": ["O₂ gas at 1000 K and 1 bar", "solid PbO from the Materials Project", "solid Co₃O₄ from the Materials Project"]}, "unpaired_electrons": {"0": 5, "-1": 4, "-2": 3}, "capture_of_a_carrier": {"charge_before": -2, "captures": "hole", "zero_phonon_line_eV": 1.66, "relaxation_energy_eV": 0.86, "mean_phonon_energy_meV": 59, "huang_rhys_factor": 14.5, "classical_barrier_to_nonradiative_capture_eV": 0.19, "emission_peak_if_radiative_eV": 0.8, "emission_width_at_300_K_eV": 0.59}, "further_charges_may_be_stable": true}, "bader_charges": {"method": "Bader's partition of r²SCAN's density in our DFT code, on VASP's structures and spins, in units of e. They are usually much smaller than formal charges.", "by_the_cell's_charge": {"0": {"guest": 1.77, "atom_that_it_replaces": 2.28, "nearest_neighbours": [{"element": "O", "count": 5, "mean_charge": -1.16, "in_the_perfect_crystal": -1.25}]}, "−1": {"guest": 1.62, "atom_that_it_replaces": 2.28, "nearest_neighbours": [{"element": "O", "count": 5, "mean_charge": -1.22, "in_the_perfect_crystal": -1.25}]}, "−2": {"guest": 1.36, "atom_that_it_replaces": 2.28, "nearest_neighbours": [{"element": "O", "count": 5, "mean_charge": -1.27, "in_the_perfect_crystal": -1.25}]}}}, "second_code": {"method": "Our DFT code repeated the stable states in r²SCAN as single points on VASP's structures and spins, with its own PAW files and its own energies of the elements. It then searched each for a lower electronic state, with the spin free and the atoms held. The structures, the band edges, any change in a larger supercell and any hydrogen-like estimate are taken from the first calculation, so those aren't checked.", "levels_above_valence_band": {"(0/−1)": {"VASP_eV": 0.37, "dft_eV": 0.37, "difference_as_percent_of_the_gap": 0.0}, "(−1/−2)": {"VASP_eV": 1.66, "dft_eV": 1.66, "difference_as_percent_of_the_gap": 0.2}}, "formation_energy_from_the_elements_in_mid_gap": {"VASP_eV": 6.48, "dft_eV": 6.52, "difference_as_percent": 0.6}, "search_by_charge": {"0": "It found no state more than 0.05 eV lower.", "−1": "It found no state more than 0.05 eV lower.", "−2": "It found no state more than 0.05 eV lower."}}}, "HSE06": {"method": {"name": "HSE06 supercell at one k-point, with the atoms relaxed from where r²SCAN left them after a search in PBEsol, and also from where the other hybrid did, and corrected for its size, with r²SCAN's changes of energy in a larger supercell of 115 atoms", "program": "Our DFT code, after the semilocal runs in VASP 6.6.1, with our own scripts for the search, the relaxations and the size correction", "known_error": "As it's run here, against 45 measured levels of 3d metals on a site (19 in Si or Ge), this method was 0.18 eV off on average, or 16% of the gap (101% at worst), where guessing mid-gap is 24% off. Any that it didn't find in the gap (7) count as at its edge. That missed our pass mark, since it often mistook the change from one guest to another. As it's run here, 30 levels of 3d metals were 0.18 eV from measured ones on average, or 21% of their mean depth. Any that it didn't find in the gap (5) count as at its edge. The tests of the method as it's run here weren't blind: the calculation, and our rules for which values count, were refined after results on those cases had been seen, though nothing was fitted to them."}, "values": {"host_band_gap_eV": 3.12, "stable_charges": null, "transition_levels": [{"charges": "+3/-1", "above_valence_band_eV": null, "below_conduction_band_eV": null}, {"charges": "-1/-2", "above_valence_band_eV": 1.36, "below_conduction_band_eV": 1.75}], "capture_of_a_carrier": {"charge_before": -1, "captures": "electron", "zero_phonon_line_eV": 1.75, "relaxation_energy_eV": 1.15, "mean_phonon_energy_meV": 74, "huang_rhys_factor": 15.6, "classical_barrier_to_nonradiative_capture_eV": 0.08, "emission_peak_if_radiative_eV": null, "emission_width_at_300_K_eV": null}}}, "DD-RSH-CAM": {"method": {"name": "DD-RSH-CAM supercell at one k-point, with the atoms relaxed from where r²SCAN left them after a search in PBEsol, and also from where the other hybrid did, and corrected for its size, with r²SCAN's changes of energy in a larger supercell of 115 atoms", "program": "Our DFT code, after the semilocal runs in VASP 6.6.1, with our own scripts for the search, the relaxations and the size correction", "known_error": "As it's run here, against 42 measured levels of 3d metals on a site (19 in Si or Ge), this method was 0.23 eV off on average, or 19% of the gap (89% at worst), where guessing mid-gap is 24% off. Any that it didn't find in the gap (7) count as at its edge. That missed our pass mark, since it often mistook the change from one guest to another. It gave no value for 3 more. As it's run here, 27 levels of 3d metals were 0.44 eV from measured ones on average, or 51% of their mean depth. We count that as a miss. Any that it didn't find in the gap (7) count as at its edge. It gave no value for 3 more, which may be the harder ones. The tests of the method as it's run here weren't blind: the calculation, and our rules for which values count, were refined after results on those cases had been seen, though nothing was fitted to them."}, "values": {"host_band_gap_eV": 3.86, "stable_charges": null, "transition_levels": [{"charges": "+3/-1", "above_valence_band_eV": null, "below_conduction_band_eV": null}, {"charges": "-1/-2", "above_valence_band_eV": 1.38, "below_conduction_band_eV": 2.48}], "capture_of_a_carrier": {"charge_before": -1, "captures": "electron", "zero_phonon_line_eV": 2.48, "relaxation_energy_eV": 1.4, "mean_phonon_energy_meV": 75, "huang_rhys_factor": 18.5, "classical_barrier_to_nonradiative_capture_eV": 0.21, "emission_peak_if_radiative_eV": 1.08, "emission_width_at_300_K_eV": 0.81}}}}, "formation_energy_from_the_elements_in_mid_gap": {"about": "The guest comes from its element at 0 K, and any atom that it replaces returns to its own, so no compound limits their chemical potentials. The Fermi level is in the middle of HSE06's gap, and each method has its own lowest charge there. The elements have r²SCAN's structures and magnetic orders in each method, but for weak moments and moves worth under 0.05 eV, and any change that r²SCAN found in a larger supercell is added in each. Unless it's noted otherwise, the r²SCAN and rev-vdW-DF2 values are VASP's, shifted by our DFT code's difference from it on single points in r²SCAN. The HSE06 value comes from the same code and supercells as its levels, with no dispersion forces. The rev-vdW-DF2 value comes from single points in VASP on r²SCAN's structures and spins, at each charge within 0.5 eV of the lowest in r²SCAN. HSE06's and rev-vdW-DF2's formation energies haven't been checked against measurements.", "r²SCAN": {"program": "VASP, shifted towards our DFT code", "charge": -1, "energy_eV": 6.52}, "HSE06": {"no_value": "It isn't settled in this method."}, "rev-vdW-DF2": {"program": "VASP, shifted towards our DFT code", "charge": -1, "energy_eV": 6.87}, "agreement": {"on_the_sign": "they agree", "spread_eV": 0.35, "spread_as_percent_of_the_mean_size": 5}}, "explaining_quantities": {"about": "These are for the first supercell, and the charges that came out stable, except those whose energy is only an estimate. Each functional relaxes from the last one's structure, and stops once it's predicted to gain under 8 meV more (16 in r²SCAN, after its first step), so distances may be a few hundredths of an Å off its own minimum, or still the last one's. One k-point can split bonds that should be equal, by as much as 6% for a soft centre in a narrow gap, and so a splitting of that size doesn't show a real distortion. A guest's move off its site may be false too. Orbitals are Kohn–Sham ones at the supercell's one k-point, which misses the band edges, and count from that functional's own valence-band top with no correction for the cell's charge, so they aren't transition levels. The nearest atoms needn't all be bonded.", "host_band_edges_on_r²SCAN's_structure_with_the_mean_potentials_aligned": {"r²SCAN": {"valence_band_top_eV": 0.0, "conduction_band_bottom_eV": 2.14}, "HSE06": {"valence_band_top_eV": -0.37, "conduction_band_bottom_eV": 2.69}}, "host_static_permittivity_in_r²SCAN_principal_values": [16.8, 52.2, 52.2], "r²SCAN": {"moments_and_shares": "within VASP's atomic spheres", "nearest_atoms_of_the_replaced_atom_Å": {"O": [1.76, 1.97, 1.97, 1.97, 1.97]}, "by_charge": {"0": {"nearest_atoms_Å": {"O": [1.74, 1.96, 1.97, 1.97, 1.97]}, "guest_off_its_site_Å": 0.03, "largest_move_of_a_host_atom_Å": 0.07, "the_cell's_moment_μB": 5, "moment_on_the_guest_μB": 3.11, "highest_filled_orbital": {"eV": -0.48, "percent_on_the_guest": 5}, "lowest_empty_orbital": {"eV": 0.12, "percent_on_the_guest": 71}}, "-1": {"no_atom_moved_in_this_functional": true, "nearest_atoms_Å": {"O": [1.74, 2.02, 2.03, 2.03, 2.03]}, "guest_off_its_site_Å": 0.13, "largest_move_of_a_host_atom_Å": 0.12, "the_cell's_moment_μB": 4, "moment_on_the_guest_μB": 2.94, "highest_filled_orbital": {"eV": -0.1, "percent_on_the_guest": 70}, "lowest_empty_orbital": {"eV": 1.39, "percent_on_the_guest": 76}}, "-2": {"nearest_atoms_Å": {"O": [1.95, 2.06, 2.06, 2.06, 2.07]}, "guest_off_its_site_Å": 0.09, "largest_move_of_a_host_atom_Å": 0.28, "the_cell's_moment_μB": 3, "moment_on_the_guest_μB": 2.64, "highest_filled_orbital": {"eV": 1.05, "percent_on_the_guest": 82}, "lowest_empty_orbital": {"eV": 2.26, "percent_on_the_guest": 0}}}}, "HSE06": {"moments_and_shares": "Hirshfeld's and Voronoi's, in our DFT code", "nearest_atoms_of_the_replaced_atom_Å": {"O": [1.72, 1.98, 1.98, 1.98, 1.98]}, "by_charge": {"+3": {"is_settled": false, "nearest_atoms_Å": {"O": [1.78, 1.97, 2.01, 2.03, 2.12]}, "guest_off_its_site_Å": 0.16, "largest_move_of_a_host_atom_Å": 0.67, "the_cell's_moment_μB": 4, "moment_on_the_guest_μB": 3.13, "highest_filled_orbital": {"eV": -0.62, "percent_on_the_guest": 1}, "lowest_empty_orbital": {"eV": 1.35, "percent_on_the_guest": 16}}, "-1": {"is_settled": false, "nearest_atoms_Å": {"O": [1.73, 2.04, 2.05, 2.05, 2.05]}, "guest_off_its_site_Å": 0.13, "largest_move_of_a_host_atom_Å": 0.14, "the_cell's_moment_μB": 4, "moment_on_the_guest_μB": 3.07, "highest_filled_orbital": {"eV": -0.5, "percent_on_the_guest": 1}, "lowest_empty_orbital": {"eV": 2.67, "percent_on_the_guest": 71}}, "-2": {"is_settled": false, "nearest_atoms_Å": {"O": [1.97, 2.09, 2.09, 2.09, 2.1]}, "guest_off_its_site_Å": 0.1, "largest_move_of_a_host_atom_Å": 0.35, "the_cell's_moment_μB": 3, "moment_on_the_guest_μB": 2.7, "highest_filled_orbital": {"eV": -0.02, "percent_on_the_guest": 56}, "lowest_empty_orbital": {"eV": 3.25, "percent_on_the_guest": 0}}}}, "DD-RSH-CAM": {"moments_and_shares": "Hirshfeld's and Voronoi's, in our DFT code", "nearest_atoms_of_the_replaced_atom_Å": {"O": [1.71, 1.98, 1.98, 1.98, 1.98]}, "by_charge": {"+3": {"is_settled": false, "nearest_atoms_Å": {"O": [1.79, 1.97, 2.01, 2.02, 2.13]}, "guest_off_its_site_Å": 0.16, "largest_move_of_a_host_atom_Å": 0.71, "the_cell's_moment_μB": 4, "moment_on_the_guest_μB": 3.38, "highest_filled_orbital": {"eV": -0.62, "percent_on_the_guest": 0}, "lowest_empty_orbital": {"eV": 1.99, "percent_on_the_guest": 7}}, "-1": {"is_settled": false, "nearest_atoms_Å": {"O": [1.74, 2.04, 2.04, 2.05, 2.05]}, "guest_off_its_site_Å": 0.13, "largest_move_of_a_host_atom_Å": 0.17, "the_cell's_moment_μB": 4, "moment_on_the_guest_μB": 3.31, "highest_filled_orbital": {"eV": -0.46, "percent_on_the_guest": 1}, "lowest_empty_orbital": {"eV": 3.98, "percent_on_the_guest": 22}}, "-2": {"is_settled": false, "nearest_atoms_Å": {"O": [1.99, 2.1, 2.1, 2.11, 2.11]}, "guest_off_its_site_Å": 0.11, "largest_move_of_a_host_atom_Å": 0.39, "the_cell's_moment_μB": 3, "moment_on_the_guest_μB": 2.8, "highest_filled_orbital": {"eV": -0.49, "percent_on_the_guest": 1}, "lowest_empty_orbital": {"eV": 3.97, "percent_on_the_guest": 0}}}}}, "structure": {"host": {"relaxed_in": "r²SCAN", "relaxed_by": "our DFT code", "cell": {"a": 3.842, "c": 4.483}, "sites": [["Pb", "1a", 0, 0, 0], ["Ti", "1b", 0.5, 0.5, 0.4515], ["O", "1b", 0.5, 0.5, 0.8398], ["O", "2c", 0.5, 0, 0.3487]], "starting_structure": "a measured one from the Crystallography Open Database"}, "defect_in_r²SCAN": {"supercell_vectors_Å": [[7.685, -3.842, 4.483], [3.842, 7.685, -4.483], [-3.842, 7.685, 4.483]], "the_16_nearest_atoms_from_the_guest_by_charge_Å": {"0": [["O", 0.0, 0.0, 1.74], ["O", 1.9, 0.0, -0.48], ["O", -1.91, 0.0, -0.49], ["O", 0.0, -1.91, -0.49], ["O", 0.0, 1.91, -0.49], ["O", 0.01, 0.0, -2.82], ["Pb", 1.88, -1.89, -2.05], ["Pb", 1.89, 1.89, -2.05], ["Pb", -1.89, -1.89, -2.05], ["Pb", -1.89, 1.89, -2.05], ["Pb", 1.92, 1.92, 2.41], ["Pb", -1.92, -1.94, 2.43], ["Pb", -1.93, 1.94, 2.42], ["Pb", 1.93, -1.93, 2.43], ["Ti", -3.83, 0.0, -0.02], ["Ti", 0.0, -3.83, -0.02]], "-1": [["O", 0.01, 0.01, 1.74], ["O", 0.0, -1.94, -0.58], ["O", -1.94, 0.0, -0.58], ["O", 0.0, 1.94, -0.58], ["O", 1.95, 0.0, -0.57], ["O", 0.01, 0.0, -2.93], ["Pb", 1.87, -1.87, -2.13], ["Pb", 1.87, 1.88, -2.12], ["Pb", -1.88, -1.87, -2.12], ["Pb", -1.87, 1.88, -2.12], ["Pb", 1.9, 1.91, 2.3], ["Pb", -1.9, -1.92, 2.32], ["Pb", -1.91, 1.93, 2.32], ["Pb", 1.92, -1.92, 2.32], ["Ti", -3.82, 0.0, -0.13], ["Ti", 0.0, -3.82, -0.12]], "-2": [["O", 0.01, 0.01, 1.95], ["O", -1.98, 0.0, -0.54], ["O", 1.99, 0.01, -0.52], ["O", 0.0, -1.99, -0.53], ["O", 0.01, 2.0, -0.53], ["O", 0.01, 0.0, -2.88], ["Pb", 1.87, -1.88, -2.05], ["Pb", -1.87, 1.88, -2.05], ["Pb", -1.87, -1.88, -2.06], ["Pb", 1.87, 1.89, -2.06], ["Pb", 1.82, 1.82, 2.3], ["Pb", -1.83, -1.84, 2.32], ["Pb", 1.86, -1.85, 2.33], ["Pb", -1.85, 1.86, 2.33], ["Ti", -3.83, 0.02, -0.09], ["Ti", 3.84, 0.0, -0.07]]}}}, "notes": {"on all the methods": ["Charges from +3 to −3 were calculated, in a supercell of 60 atoms whose images lie 9.7 Å apart. There, at one mean-value k-point, away from Γ, VASP relaxed 62 defect structures with PBEsol, and then, with r²SCAN, the best at each charge that the defect held. A relaxation stops, often at its first step in the second functional, once it is predicted to gain under 4 meV more in the first or 8 meV in the second (16 after its first step), and that gain is counted. One that runs out of steps may have up to 50 meV left. The size correction (after Kumagai and Oba) uses a static permittivity of 17 to 52 by axis. Of the structures in PBEsol, 20 began from random distortions, at charges of +2, +1, 0, −1 and −2. Where PBEsol left other forms near the best there, the lowest few were relaxed in r²SCAN too. Last, two in PBEsol began from the best structure of a nearby charge. That stage found no clearly lower state that is counted.", "Only the nearest neighbours are listed, so longer bonds may be left out.", "Every value leaves out spin–orbit coupling, which in r²SCAN narrows the host's gap by 0.02 eV (1%).", "The host was relaxed with its symmetry kept. On a coarser k-mesh that both codes took, VASP's gap with the supercell's PAW files differs from our DFT code's in HSE06 by −0.065 eV (−2.1%), and in DD-RSH-CAM by −0.062 eV (−1.7%). The conduction-band bottom is set by our DFT code's gap, so depths below it from VASP's cells would change by as much against VASP's own.", "DD-RSH-CAM's share of exact exchange comes from the electronic permittivity in r²SCAN, and wasn't made self-consistent. Fitted to the screening in the random-phase approximation on r²SCAN's bands, its inverse range is 1.40 Å⁻¹.", "The search can still miss a lower structure. In 91 settled defects of a random sample, twelve further random starting structures at each charge that they held lowered the least energy at some Fermi level by over 0.1 eV in 11, in r²SCAN's first supercell. The median of those falls was 0.4 eV (17% of the gap), and the largest 1.9 eV. Counting unstable charges too, 27 of 424 states fell by over 0.1 eV. This record's values include no such further random structures.", "To scale any error here, 0.1 eV is 3.3% of this crystal's gap in HSE06. The tests and other runs of ours that the methods' notes cite mostly used earlier builds of the programs."], "on r²SCAN": ["At a charge of +3, HSE06's search found another spin lower, by up to 1.06 eV. That may not have been run or counted in r²SCAN, so its energy there may be too high, and a level wrong or missing.", "Aligned by the mean electrostatic potential, HSE06's valence-band top lies 0.37 eV below r²SCAN's, and its conduction-band bottom 0.55 eV above r²SCAN's, whose gap is 2.14 eV with the supercell's settings. Unless it is said below, a deep level stays put while those edges move, so its depth changes by that edge's shift.", "With r²SCAN, VASP also relaxed the states that are stable or nearly so in a larger supercell, of 115 atoms whose images lie 12.2 Å apart, and corrected them likewise. That changed their energies by −0.02 eV at +1, −0.01 eV at 0, +0.01 eV at −1 and +0.06 eV at −2. The results include those changes, while the structures and the relaxation that follows a capture are the first cell's. Any other charge takes the change of the nearest one that was repeated. Counting from the valence-band top, the first cell alone gave (0/−1) at 0.35 eV; (−1/−2) at 1.61 eV.", "No positive state was found to be stable in the gap (though the crossing (+1/0) lies only 0.01 eV inside the valence band).", "At a charge of −1, with four unpaired electrons and 76% of the atoms' spin on one Co, it has 5 O at 1.74 to 2.03 Å, where Ti had 5 O at 1.74 to 1.98 Å. At a charge of −2, with three unpaired electrons and 89% of the atoms' spin on one Co, it has 5 O at 1.95 to 2.07 Å, where Ti had 5 O at 1.74 to 1.98 Å. At a charge of 0, with five unpaired electrons and 65% of the atoms' spin on one Co, it has 5 O at 1.74 to 1.97 Å, where Ti had 5 O at 1.74 to 1.98 Å.", "At a charge of −2 the defect can capture a hole from the valence-band top, which frees 1.66 eV. The atoms then move, by 3.4 amu^½ Å in mass-weighted distance, and give 0.86 eV to phonons, so the emission peaks at 0.80 eV. Of that relaxation, 0.23 eV is the correction for the cell's size, mostly for the ions' polarisation beyond it. The motion and its forces are only those within the cell. By the forces that set off that motion, the phonons' mean energy is 59 meV, and so the Huang–Rhys factor is 14. That makes the band 0.53 eV wide at half its height in the cold, and 0.59 eV at 300 K. The two states' parabolas cross 0.19 eV up, which is the classical barrier to capture without light. Any error in HSE06's gap passes into these energies. Stiff modes rule the phonons' mean energy, so the Huang–Rhys factor is a lower bound. This isn't the light of a transition within Co's own d or f shells, which wasn't calculated. In our tests of an earlier version of this method in GaN, emission peaks were 0.15 to 0.9 eV too low, or 4 to 26% of its gap.", "Where Co has a partly filled d or f shell, its levels are less sure, since r²SCAN misplaces such a shell.", "No formation energy is given at a charge of +3, where the spin that lay lowest in PBEsol had some of its charge in a band, so that the one that was kept may be an excited state.", "O₂ is taken as no richer than at 1000 K and 1 bar, and all else is at 0 K. With the Fermi level less than 1.34 eV below the conduction-band bottom its energy is below zero, so it would form until it had pushed the Fermi level back.", "At a charge of +2, where it isn't stable, the last carriers may be the band's own, which only so small a cell holds near the defect. In such a compound of Pb and Ti, HSE06's gap may be too wide as well as too narrow, and the levels' depths err with it. The edges' error also passes into the formation energies of charged states, and of those with a shallow or localised carrier.", "The chemical potentials rest on energies at 0 K in r²SCAN, by our DFT code, of the elements, the host and any competing phases, each relaxed within its symmetry and searched for lower magnetic states in small cells. Those phases were picked from lists of known and predicted crystals by earlier calculations and learned potentials' estimates, so one may have been missed. Unmeasured cells that seem to be only the host with a little of the guest weren't counted."], "on HSE06": ["Our DFT code then relaxed the perfect cell and eleven of the defect's structures in HSE06, on the same lattice. The perfect cell's atoms moved by up to 0.04 Å, which gained 0.22 eV, and the defect's structures were given the same moves beforehand. The valence-band top and the gap of 3.12 eV are HSE06's by our DFT code for the crystal's own cell, whose atoms were relaxed likewise, but on a k-mesh and with its symmetry kept. That widened the gap by 0.06 eV.", "At each structure's end our DFT code searched for a lower electronic state, with the net spin free. The atoms were held in that search, so it can miss a state that is lower only once they have moved. At a charge of +3 the state that counts is that search's, with four unpaired electrons, and lies 1.06 eV below the state with no net spin from which the search began, which is part of its gain on relaxing. At a charge of +2 it found a state 0.09 eV lower, with a net moment of 5.0 μB, which isn't counted, since a carrier is in a band or a wide orbital there, which gains too much by exchange with itself in so small a cell.", "At a charge of 0 the defect was also relaxed from the structure and spin that it has in DD-RSH-CAM, which gave no clearly lower state that it holds tightly.", "With r²SCAN, VASP also relaxed the states that are stable or nearly so in a larger supercell, of 115 atoms whose images lie 12.2 Å apart, and corrected them likewise. That changed their energies by −0.02 eV at +1, −0.01 eV at 0, +0.01 eV at −1 and +0.06 eV at −2. HSE06 wasn't run in that cell, and its energies at those charges are given the same changes. Any other charge takes the change of the nearest one that was repeated.", "As the Fermi level rises through the gap, the defect's charge seems to go from +3 to −1, then −2. (+3/−1) isn't settled: at a charge of 0, a further hole may well be held like the one before it, but this method can't show by how much. The charge of +3 may not be stable at all, since the state at a charge of 0 may lie lower. (−1/−2) lies 1.36 eV above the valence-band top and 1.75 eV below the conduction-band bottom.", "Counting from the valence-band top, the study from r²SCAN's energies, in HSE06's gap of 3.06 eV on r²SCAN's structure, has (0/−1) at 0.37 eV; (−1/−2) at 1.66 eV.", "At a charge of −1, with four unpaired electrons and 77% of the atoms' spin on one Co, it has 5 O at 1.73 to 2.05 Å, where Ti had 5 O at 1.70 to 1.98 Å. At a charge of −2, with three unpaired electrons and 90% of the atoms' spin on one Co, it has 5 O at 1.97 to 2.10 Å, where Ti had 5 O at 1.70 to 1.98 Å. At a charge of +3, with four unpaired electrons and 78% of the atoms' spin on one Co, it has 5 O at 1.78 to 2.12 Å, where Ti had 5 O at 1.70 to 1.98 Å.", "The defect's own relaxation in HSE06 gained 2.40 eV at +3, 0.21 eV at +2, 0.02 eV at +1, 0.01 eV at 0, 0.02 eV at −1 and 0.05 eV at −2.", "At a charge of −1 the defect can capture an electron from the conduction-band bottom, which frees 1.75 eV. The atoms then move, by 3.2 amu^½ Å in mass-weighted distance, and give 1.15 eV to phonons, so the emission peaks at 0.60 eV. Of that relaxation, 0.35 eV is the correction for the cell's size, mostly for the ions' polarisation beyond it. The motion and its forces are only those within the cell. By the forces that set off that motion, the phonons' mean energy is 74 meV, and so the Huang–Rhys factor is 16. That makes the band 0.69 eV wide at half its height in the cold, and 0.73 eV at 300 K. The two states' parabolas cross 0.08 eV up, which is the classical barrier to capture without light. Any error in HSE06's gap passes into these energies. Stiff modes rule the phonons' mean energy, so the Huang–Rhys factor is a lower bound. This isn't the light of a transition within Co's own d or f shells, which wasn't calculated. By these energies so much of what the capture frees goes to phonons that it would hardly give light, so its peak and width are only for information. This hybrid's light, as it's calculated here, wasn't checked against measurement.", "Where Co has a partly filled d or f shell, its levels are less sure, since its starting structures and spins come from semilocal functionals, and a hybrid too can misplace such a shell.", "These further numbers aren't settled. By HSE06's own states, at +3, +2, +1, 0, −1 and −2, (0/−1) lies 0.21 eV inside the valence band, and (+3/−1) lies 0.01 eV above the valence-band top.", "In such a compound of Pb and Ti, HSE06's gap may be too wide as well as too narrow, and the levels' depths err with it.", "The search can miss holes that are trapped on separate anions, and the hybrid was given a further start for them only where its notes say so, on one choice of atoms. So a state with several holes may lie lower than any here, by some tenths of an eV or more, which would move or add levels on the valence band's side.", "No charge more positive than +3 was calculated, though it may reach one, so a level may be missing, and the formation energy too high."], "on DD-RSH-CAM": ["Our DFT code then relaxed the perfect cell and eleven of the defect's structures in DD-RSH-CAM, on the same lattice. The perfect cell's atoms moved by up to 0.05 Å, which gained 0.43 eV, and the defect's structures were given the same moves beforehand. The valence-band top and the gap of 3.86 eV are DD-RSH-CAM's by our DFT code for the crystal's own cell, whose atoms were relaxed likewise, but on a k-mesh and with its symmetry kept. That widened the gap by 0.10 eV. DD-RSH-CAM's share of exact exchange falls from 100% at short range to 17% at long range, which is the inverse of the crystal's electronic permittivity, and is half way between at 0.3 Å. Where a band edge is made of d levels whose shell isn't full, DD-RSH-CAM's gap can be far too wide: by 1 to 3 eV in the monoxides from MnO to NiO (Liu et al., 2020, J. Phys.: Condens. Matter 32, 015502). In our tests it is 0.7 eV too wide in TiO₂, whose shell is empty, and in LiCoO₂, whose cobalt has no moment, it is 6.5 eV where HSE06 gives 4.2.", "At each structure's end our DFT code searched for a lower electronic state, with the net spin free. The atoms were held in that search, so it can miss a state that is lower only once they have moved. At a charge of +3 the state that counts is that search's, with four unpaired electrons, and lies 2.34 eV below the state with no net spin from which the search began, which is part of its gain on relaxing.", "At a charge of 0 the defect was also relaxed from the structure and spin that it has in HSE06, which gave no clearly lower state that it holds tightly.", "With r²SCAN, VASP also relaxed the states that are stable or nearly so in a larger supercell, of 115 atoms whose images lie 12.2 Å apart, and corrected them likewise. That changed their energies by −0.02 eV at +1, −0.01 eV at 0, +0.01 eV at −1 and +0.06 eV at −2. DD-RSH-CAM wasn't run in that cell, and its energies at those charges are given the same changes. Any other charge takes the change of the nearest one that was repeated.", "As the Fermi level rises through the gap, the defect's charge seems to go from +3 to −1, then −2. (+3/−1) isn't settled: at a charge of +1, a further electron may well be held like the one before it, but this method can't show by how much. The charge of −1 may not be stable at all, since the state at a charge of +1 may lie lower. (−1/−2) lies 1.38 eV above the valence-band top and 2.48 eV below the conduction-band bottom.", "Counting from the valence-band top, the study from r²SCAN's energies, in HSE06's gap of 3.1 eV, has (0/−1) at 0.37 eV; (−1/−2) at 1.66 eV. That puts (0/−1) 2.69 eV and (−1/−2) 1.40 eV below HSE06's conduction-band bottom.", "At a charge of −1, with four unpaired electrons and 82% of the atoms' spin on one Co, it has 5 O at 1.74 to 2.05 Å, where Ti had 5 O at 1.69 to 1.98 Å. At a charge of −2, with three unpaired electrons and 93% of the atoms' spin on one Co, it has 5 O at 1.99 to 2.11 Å, where Ti had 5 O at 1.69 to 1.98 Å. At a charge of +3, with four unpaired electrons and 84% of the atoms' spin on one Co, it has 5 O at 1.79 to 2.13 Å, where Ti had 5 O at 1.69 to 1.98 Å, and 4 O atoms have moved 0.6 to 0.7 Å off their sites.", "In DD-RSH-CAM some of the charge is in a band at a charge of +1, so that state is left out.", "The defect's own relaxation in DD-RSH-CAM gained 4.74 eV at +3, 1.04 eV at +2, 0.43 eV at 0, 0.06 eV at −1 and 0.15 eV at −2.", "At a charge of −1 the defect can capture an electron from the conduction-band bottom, which frees 2.48 eV. The atoms then move, by 3.2 amu^½ Å in mass-weighted distance, and give 1.40 eV to phonons, so the emission peaks at 1.08 eV. Of that relaxation, 0.41 eV is the correction for the cell's size, mostly for the ions' polarisation beyond it. The motion and its forces are only those within the cell. By the forces that set off that motion, the phonons' mean energy is 75 meV, and so the Huang–Rhys factor is 19. That makes the band 0.76 eV wide at half its height in the cold, and 0.81 eV at 300 K. The two states' parabolas cross 0.21 eV up, which is the classical barrier to capture without light. Any error in DD-RSH-CAM's gap passes into these energies. Stiff modes rule the phonons' mean energy, so the Huang–Rhys factor is a lower bound. This isn't the light of a transition within Co's own d or f shells, which wasn't calculated. This hybrid's light, as it's calculated here, wasn't checked against measurement.", "Where Co has a partly filled d or f shell, its levels are less sure, since its starting structures and spins come from semilocal functionals, and a hybrid too can misplace such a shell.", "These further numbers aren't settled. A state at a charge of +1 isn't counted, since some of the charge is in a band. If it is counted, then by DD-RSH-CAM's own states, at +3, +2, +1, 0, −1 and −2, (+2/+1) lies 0.08 eV inside the valence band, and (+3/−1) lies 0.30 eV above the valence-band top. The energy of so spread a hole depends on the cell. At its one k-point, the perfect crystal's highest filled level lies 0.52 eV below the valence-band top, and the hole gains up to 0.33 eV by exchange with itself.", "The search can miss holes that are trapped on separate anions, and the hybrid was given a further start for them only where its notes say so, on one choice of atoms. So a state with several holes may lie lower than any here, by some tenths of an eV or more, which would move or add levels on the valence band's side.", "No charge more positive than +3 was calculated, though it may reach one, so a level may be missing, and the formation energy too high."]}, "run_times": ["HSE06 single point, with a search for lower states, in our DFT code, 2 runs (60 atoms): 472 to 646 s each on 8 vCPUs (AMD EPYC, Intel Xeon).", "HSE06 relaxation, with a search for lower states, in our DFT code, 13 runs (60 atoms): 222 to 5,071 s each on 8 vCPUs (AMD EPYC, Intel Xeon).", "HSE06 band edges of the host in our DFT code (5 atoms): 8 s on 16 vCPUs (AMD EPYC).", "HSE06 relaxation of the host's own cell in our DFT code (5 atoms): 46 s on 8 vCPUs (Intel Xeon).", "HSE06 band edges of the host in our DFT code (5 atoms): 23 s on 8 vCPUs (Intel Xeon).", "DD-RSH-CAM single point, with a search for lower states, in our DFT code, 2 runs (60 atoms): 418 to 1,086 s each on 8 vCPUs (AMD EPYC).", "DD-RSH-CAM relaxation, with a search for lower states, in our DFT code, 13 runs (60 atoms): 459 to 11,397 s each on 8 vCPUs (AMD EPYC, Intel Xeon).", "DD-RSH-CAM band edges of the host in our DFT code (5 atoms): 13 s on 16 vCPUs (AMD EPYC).", "DD-RSH-CAM relaxation of the host's own cell in our DFT code (5 atoms): 74 s on 8 vCPUs (Intel Xeon).", "DD-RSH-CAM band edges of the host in our DFT code (5 atoms): 29 s on 8 vCPUs (AMD EPYC).", "HSE06 single point of a reference in our DFT code, 2 runs (2 atoms): 37 to 372 s each on 8 vCPUs (AMD EPYC).", "r²SCAN single point, with a search for lower states, in our DFT code, 4 runs (60 atoms): 53 to 319 s each on 8 vCPUs (Intel Xeon).", "r²SCAN single point of a reference in our DFT code, 2 runs (2 atoms): 6 to 17 s each on 8 vCPUs (AMD EPYC)."]}